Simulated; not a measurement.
{"formula": "HgCdO2", "space_group": "C2/m", "property": "point defect", "of": {"defect": "Li on Hg's site"}, "method": {"name": "r²SCAN supercell at one k-point, searched from several starting structures in PBEsol, corrected for its size, and set against HSE06's band edges, with the energies of the states that are stable or nearly so from a larger supercell of 128 atoms", "program": "VASP 6.6.1, with our DFT code for the band edges and the permittivity, and pydefect 0.10.1 for the correction", "known_error": "Twenty-four acceptors' levels were 0.26 eV from measured ones on average, and mostly too deep; formation energies were 0.5 eV off for Schottky and Frenkel pairs, nearly all in halides, and a like calculation of neutral oxygen vacancies was 0.8 eV off; those tests had no larger supercell, with which 21 acceptors' error fell from 0.22 to 0.16 eV."}, "notes": ["Charges from +3 to −1 were calculated, in a supercell of 64 atoms whose images lie 10.5 Å apart. There, at one mean-value k-point, away from Γ, VASP relaxed 25 defect structures with PBEsol, and then, with r²SCAN, the best at each charge that the defect held. A relaxation stops, often at its first step in the second functional, once it is predicted to gain under 4 meV more in the first or 8 meV in the second, and that gain is counted. One that runs out of steps may have up to 50 meV left. The size correction (after Kumagai and Oba) uses a static permittivity of 7.7 to 10.9 by axis.", "The remaining notes are on the crystal's structure and ground state.", "The gap of an oxide of Zn, Cd, In or tetravalent Sn in r²SCAN is often half the real one."], "caution": "Some of these results are doubtful; see the notes after them.", "structure": {"cell": {"a": 6.036, "b": 3.473, "c": 6.241, "beta": 99.71}, "sites": [["Hg", "2a", 0, 0, 0], ["Cd", "2d", 0, 0.5, 0.5], ["O", "4i", 0.1336, 0, 0.3123]], "relaxed_in": "r²SCAN", "starting_structure": "a calculated one from the Materials Project"}, "values": {"host_band_gap_eV": 1.93, "stable_charges": null, "transition_levels": [{"charges": "+2/+1", "above_valence_band_eV": null, "below_conduction_band_eV": null}, {"charges": "+1/-1", "above_valence_band_eV": null, "below_conduction_band_eV": null}], "formation_energy_with_fermi_level_at_valence_band_top_eV": {"+2": 0.79, "+1": null, "-1": 2.99}, "formation_energy_with_fermi_level_in_mid_gap_eV": null, "growth_for_these_energies": {"chemical_potentials_from_elements_at_0_K_eV": {"Li": -2.8, "Hg": 0.0}, "in_equilibrium_with": ["elemental Hg", "solid CdO from the Materials Project", "solid Li₂HgO₂ from our own calculations"]}, "unpaired_electrons": {"+2": 1, "+1": 0, "-1": 0}}, "ground_state": {"method": "r²SCAN", "program": "our DFT code", "energy_above_hull_meV_per_atom": 0, "magnetic_order": "none"}, "notes_on_the_results": {"notes": ["The perfect crystal gains by a distortion that a defect or a carrier set off in another calculation, so it is probably unstable at 0 K, and these numbers are for the undistorted form.", "Aligned by the mean electrostatic potential, HSE06's valence-band top lies 0.70 eV below r²SCAN's, and its conduction-band bottom 0.30 eV above r²SCAN's, whose gap is 0.93 eV with the supercell's settings. These values leave out spin–orbit coupling, which widens the ground state's gap by 0.04 eV. Unless it is said below, a deep level stays put while those edges move, so its depth changes by that edge's shift.", "With r²SCAN, VASP also relaxed the states that are stable or nearly so in a larger supercell, of 128 atoms whose images lie 13.9 Å apart, and corrected them likewise. That changed their energies by +0.06 eV at +2, +0.01 eV at +1, −0.12 eV at 0 with the hole trapped and 0.00 eV at −1. The results include those changes, while the structures, the relaxation that follows a capture and any other state's energy are the first cell's. Counting from the valence-band top, the first cell alone gave (+2/−1) at 0.75 eV. Not all of that is settled.", "At a charge of −1, it has 2 O at 1.83 Å, where Hg had 2 O at 1.98 Å. At a charge of +2, with one unpaired electron and 92% of the atoms' spin on two O, it has 3 O at 1.92 Å, where Hg had 2 O at 1.98 Å (of which 1 O is now 3.08 Å away), and lies 1.9 Å off the site, and one O atom has moved 2.4 Å towards the defect's site, and two O have formed a bond of 1.34 Å.", "By these energies the crystal can't form from O₂ at 1000 K and 1 bar (−1.10 eV for O), so the growth that needs the least of that gas is taken, whether or not it is the best.", "The following capture's numbers are only for information, and aren't settled, since one of its two states is never stable. At a charge of 0 the defect can capture an electron from the conduction-band bottom, which frees 1.36 eV. The atoms then move, by 1.9 amu^½ Å in mass-weighted distance, and give 0.46 eV to phonons, so the emission peaks at 0.90 eV. Of that relaxation, 0.15 eV is the correction for the cell's size, mostly for the ions' polarisation beyond it. The motion and its forces are only those within the cell. By the forces that set off that motion, the phonons' mean energy is 65 meV, and so the Huang–Rhys factor is 7.1. That makes the band 0.41 eV wide at half its height in the cold, and 0.44 eV at 300 K. The two states' parabolas cross 0.44 eV up, which is the classical barrier to capture without light. Any error in HSE06's gap passes into these energies. This capture is at the level (0/−1), 0.57 eV above the valence-band top and 1.36 eV below the conduction-band bottom. That isn't among the levels above, since the state at a charge of 0 misses being stable by 0.16 eV where it comes nearest. In that state the hole traps itself. 42% of its orbital is on one O, with 7% on one Cd and 6% on another O nearby. The first O's bond to Li, of 1.83 Å, lengthens by 0.14 Å, and its 3 bonds to Cd, of 2.28 Å, lengthen by between 0.07 and 0.13 Å.", "The closed shell at a charge of +1 came out unstable beside a stable open one, from whose structure it wasn't started. So a lower form or spin of it may have been missed, and its energy and levels aren't settled. That charge may be the lowest in mid-gap, so the energy there isn't settled.", "These numbers aren't settled, and are only for information. The charges that came out stable are +2 and −1. With the Fermi level at the valence-band top, the formation energy came out at 1.73 eV at a charge of +1. Counted from the valence-band top, the runs put the level (+2/−1) at 0.73 eV. In mid-gap the formation energy came out at 2.02 eV.", "With the Fermi level at the valence-band top, the formation energy is 2.42 eV at a charge of 0. By these runs that charge is never stable.", "Its structure at a charge of +1 isn't described here, and may differ by bonds that are broken or made. Only the nearest neighbours are listed, so longer bonds may be left out."]}, "run_times": {"this_property": ["Our DFT code, r²SCAN single point (4 atoms, 147 k-points): 7 s on 4 vCPUs (AMD EPYC).", "Our DFT code, HSE06 single point (4 atoms, 256 k-points): 23 s on 16 vCPUs (AMD EPYC).", "Our DFT code, r²SCAN single point with band energies (4 atoms, 288 k-points, bands at 4 k-points): 6 s on 4 vCPUs (AMD EPYC).", "Our DFT code, r²SCAN DFPT Γ-point phonons, permittivity and Born charges with their ground state (4 atoms, 324 k-points, further k-points of its own for the field's response): 33 s on 16 vCPUs (Intel Xeon).", "pydefect, finite-size charge corrections, 32 runs: 2 to 4 s each on 4 vCPUs (AMD EPYC), summing to 83 s.", "Its runs, timed or not, include those on the perfect crystal, and any on an element, but not those behind its hull of competing phases."]}}